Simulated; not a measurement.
{"formula": "Pt3AgZn2", "space_group": "P4/mmm", "property": "surface energy and work function", "of": {"face": "(1 0 3)", "termination": "Pt, with PtAgZn2 at 0.14 Å beneath it as cut"}, "method": {"name": "r²SCAN on a slab", "program": "dft", "known_error": "In our r²SCAN tests, work functions were 0.2 eV too low on average and up to 0.7 (37 faces of 16 crystals), and five elements' mean surface energies within 21% of measurement; compounds' are untested."}, "notes": ["The surface stress is rough: in our test on one face of a metal, it went from 0.8 to 1.9 N/m with the mesh and the thickness.", "The slab is bare and stoichiometric. A learned potential (PET-OMat) chose its cut and starting positions, from which r²SCAN relaxed it. A reconstruction may have been missed, and no other thickness was tried.", "The values leave out spin–orbit coupling."], "structure": {"cell": {"a": 2.846, "c": 10.987}, "sites": [["Pt", "1a", 0, 0, 0], ["Pt", "2g", 0, 0, 0.3125], ["Ag", "1d", 0.5, 0.5, 0.5], ["Zn", "2h", 0.5, 0.5, 0.1597]], "relaxed_in": "r²SCAN", "starting_structure": "a calculated one from the Alexandria database", "slab": {"atoms": 30, "thickness_A": 11.2, "surface_cell": {"a": 2.85, "b": 13.91, "gamma": 90.0}}}, "values": {"surface_energy_J_per_m2": 1.42, "work_function_eV": 4.96, "tensile_surface_stress_averaged_over_directions_N_per_m": 2.6, "outer_atoms_move_out_from_slab_middle_A": {"Pt": -0.11}}, "ground_state": {"method": "r²SCAN", "program": "dft", "energy_above_hull_meV_per_atom": 10, "magnetic_order": "none"}, "notes_on_the_results": {"notes": ["The cut breaks 20.2 Pt–Zn (2.62 to 2.67 Å), 10.1 Pt–Ag (2.88 Å), 7.6 Pt–Pt (2.85 Å), 5.1 Zn–Zn (2.85 Å) and 2.5 Ag–Ag (2.85 Å) bonds per nm², for the two new faces together."]}, "run_times": {"this_property": ["The learned potential PET-OMat, first guess at the structure, which DFT may not use (6 atoms): 9 s on 4 vCPUs (AMD EPYC).", "The learned potential PET-OMat, screening and relaxations of candidate slabs, 3 runs (at most 112 atoms): from 15 s (1 face) to 3.6 min (14 faces) on 16 vCPUs (AMD EPYC), summing to 4.9 min.", "r²SCAN relaxation in a fixed cell, 2 runs (cell with vacuum): 23 s (30 atoms, 39 k-points, 5 steps) and 50 s (60 atoms, 26 k-points, 4 steps) on 16 vCPUs (AMD EPYC).", "r²SCAN relaxation in a fixed cell (6 atoms, 169 k-points, cell with vacuum, 4 steps): 15 s on 4 vCPUs (Intel Xeon).", "r²SCAN single point, 3 runs: from 36 s (12 atoms, 1,311 k-points) to 93 s (60 atoms, 57 k-points, cell with vacuum) on 16 vCPUs, summing to 2.8 min.", "r²SCAN single point, 3 runs (6 atoms): from 26 s (361 k-points, cell with vacuum) to 69 s (2,204 k-points) on 4 vCPUs (Intel Xeon), summing to 2.0 min.", "Together these used 2.5 vCPU-hours.", "These runs were for 3 cuts of its faces together."]}}